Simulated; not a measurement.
{"formula": "La12ScAl3", "space_group": "P4/mmm", "property": "orbital make-up of the electronic states", "method": {"name": "r²SCAN, with Löwdin's projections of the states", "program": "our DFT code", "known_error": "In our tests on 61 crystals, our DFT code and VASP agreed within 0.05 eV on a centre and 1 point on a share nine times in ten, but another choice of orbitals often changes a share by 10 to 60% of itself, and typically moves a centre by 0.1 eV, or by 0.3 for an early metal's d and 0.7 for a metal's p."}, "notes": ["Our DFT code projects the states on free atoms' orbitals, made orthogonal by Löwdin's method, and our own script averages over energy, so counts and shares are approximate.", "A shell's centre is the mean energy of the middle 80% of its filled states, over all its element's atoms, and its marks are the means around their 10% and 90% points. Its count includes its share of the bonds, so a formally empty shell has one too.", "Energies are from the Fermi level, and states are counted down to −12 eV, or −17 for La 5d, Sc 3d and Al 3p. A shell may have gaps between its marks, so its centre is a mean and needn't be a level. Weight in a distant band can pull a mark far out, and the centre too.", "Densities of states are of both spins, and are converged to about 5%, except beside narrow peaks and in dips. Those at the Fermi level are averaged over about 0.1 eV, so beside a steep edge they take in its tail.", "The rest of the states lies in shells that aren't named, such as most elements' outer s, or in no orbital, as between the atoms. Most metals' empty p shells aren't projected on, so their neighbours' counts and shares take in part of that weight.", "The d shells of La and Sc are wide enough to take in part of the neighbours' states, so their weight in the filled states and at the Fermi level can be too high.", "The f shell of La is empty in the free atom, so its count is mixed in from other states, and its weight in the filled states and at the Fermi level depends much on the projection."], "values": {"filled_shells": {"La 5d": {"electrons_per_atom": 2.4, "centre_eV": -1.02, "lower_mark_eV": -2.9, "upper_mark_eV": -0.2}, "La 4f": {"electrons_per_atom": 0.1, "centre_eV": -0.71, "lower_mark_eV": -1.9, "upper_mark_eV": -0.1}, "Sc 3d": {"electrons_per_atom": 1.5, "centre_eV": -0.68, "lower_mark_eV": -1.4, "upper_mark_eV": -0.1}, "Al 3p": {"electrons_per_atom": 2.1, "centre_eV": -1.2, "lower_mark_eV": -2.0, "upper_mark_eV": -0.4}}, "states_at_the_fermi_level_per_eV_per_atom": 1.28, "mean_states_per_eV_per_atom_in_ranges_from_the_fermi_level": {"−1.5 to 0 eV": 1.35, "−0.3 to 0 eV": 1.16, "0 to 0.3 eV": 1.3, "0 to 1.5 eV": 1.5}, "shares_at_the_fermi_level_percent": {"La 5d": 69, "Al 3p": 10, "La 4f": 8, "Sc 3d": 6, "the rest": 8}, "states_at_the_fermi_level_per_eV_per_atom_of_its_element": {"La 5d": 1.18, "La 4f": 0.13, "Sc 3d": 1.18, "Al 3p": 0.66}}, "structure": {"cell": {"a": 5.018, "c": 20.173}, "sites": [["La", "1a", 0, 0, 0], ["La", "1b", 0, 0, 0.5], ["La", "2g", 0, 0, 0.2531], ["La", "4i", 0, 0.5, 0.1298], ["La", "4i", 0, 0.5, 0.3765], ["Sc", "1c", 0.5, 0.5, 0], ["Al", "1d", 0.5, 0.5, 0.5], ["Al", "2h", 0.5, 0.5, 0.2542]], "relaxed_in": "r²SCAN", "starting_structure": "a calculated one from the Alexandria database"}, "ground_state": {"method": "r²SCAN", "program": "our DFT code", "energy_above_hull_meV_per_atom": 55, "magnetic_order": "none"}, "notes_on_the_results": {"notes": ["Within 1.5 eV of the Fermi level the density of states, per eV and atom and averaged over about 0.1 eV, is highest (2.14) at +1.15 eV. Within 1.5 eV of the Fermi level it is lowest (0.99) at the lower end of that range."]}, "run_times": {"this_property": ["Our DFT code, r²SCAN single point with density of states (16 atoms, 147 k-points, 676-point k-mesh for the density of states): 55 s on 16 vCPUs (Intel Xeon)."]}}